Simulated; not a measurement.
{"formula": "MnScInSe3", "space_group": "Cmcm", "property": "lattice thermal conductivity", "of": {"temperature_K": 300}, "method": {"name": "harmonic phonons by finite displacements in r²SCAN+rVV10", "program": "Our DFT code for the forces and phonopy 4.13 for the interpolation, with our own scripts for the force constants and sums", "known_error": "In our tests of r²SCAN, 11 of 136 crystals with a measured structure had an imaginary mode, and in 7 crystals whose lowest mode was at 20i to 73i cm⁻¹, VASP's lay within 9 cm⁻¹ of it."}, "notes": ["Its magnetic state has less symmetry than its space group, as has any distortion that comes with it, which can split modes, and where it makes two kinds of one named point, the softer is listed.", "Wavevectors q are in the reciprocal axes of the conventional cell.", "The remaining notes are on the crystal's structure and ground state.", "Without a U, the gap in r²SCAN+rVV10 of a compound with moments on an open d shell can be several times too narrow.", "r²SCAN+rVV10 can choose the wrong magnetic order, or give one to a crystal that really has none."], "structure": {"cell": {"a": 3.919, "b": 13.971, "c": 10.567}, "sites": [["Mn", "4c", 0, 0.4426, 0.25], ["Sc", "4a", 0, 0, 0], ["In", "4c", 0, 0.738, 0.25], ["Se", "4c", 0, 0.057, 0.25], ["Se", "8f", 0, 0.3678, 0.0399]], "relaxed_in": "r²SCAN+rVV10", "starting_structure": "a calculated one from the Alexandria database"}, "values": {"conductivity_W_per_m_K": null}, "ground_state": {"method": "r²SCAN+rVV10", "program": "our DFT code", "energy_above_hull_meV_per_atom": 64, "magnetic_order": "antiferromagnetic"}, "notes_on_the_results": {"notes": ["No conductivity was calculated, since the Boltzmann equation needs every phonon to be real.", "There are imaginary modes at 6 of the 8 wavevectors that were calculated. The lowest calculated mode is 23i cm⁻¹ at q = (1/2, 1/2, 0). It has 100% of its kinetic energy on In, and moves the atoms mostly along c. In moves furthest. So the crystal would probably distort at 0 K, unless zero-point motion prevents it. Heat can make such a structure stable, which harmonic phonons can't show."]}, "run_times": {"this_property": ["Our DFT code, r²SCAN+rVV10 single point, 97 runs (spin-polarised): from 39 s (24 atoms, 48 k-points) to 2.9 min (48 atoms, 24 k-points) on 16 vCPUs (AMD EPYC), summing to 3.0 h.", "Our DFT code, PBEsol+U single point (24 atoms, 20 k-points, spin-polarised): 34 s on 4 vCPUs (AMD EPYC).", "Our DFT code, PBEsol+U relaxation, 2 runs (24 atoms, spin-polarised): 35 s (72 k-points, 2 steps) and 36 s (20 k-points, 8 steps) on 16 vCPUs (AMD EPYC).", "Our DFT code, PBEsol+U single point with band energies, 4 runs (24 atoms, 72 k-points, spin-polarised): from 47 s (bands at 41 k-points) to 75 s (bands at 67 k-points) on 16 vCPUs (AMD EPYC), summing to 4.0 min.", "Our DFT code, PBEsol+U DFPT permittivity and Born charges with their ground state (24 atoms, 40 k-points, further k-points of its own for the field's response, spin-polarised): 8.3 min on 16 vCPUs (AMD EPYC).", "phonopy, phonon spectrum and thermal properties from given force constants (12 atoms): 3 s on 4 vCPUs (AMD EPYC).", "phonopy, phonon density of states from given force constants (12 atoms): 2 s on 4 vCPUs (AMD EPYC).", "Together these used 51 vCPU-hours."]}}